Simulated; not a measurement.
{"formula": "Ti2Ni9Sn", "space_group": "P4/mmm", "property": "electric field gradients and quadrupole couplings", "method": {"name": "r²SCAN", "program": "our DFT code", "known_error": "In our tests on 74 crystals, 83 quadrupole couplings of various elements lay typically 10% from the measured ones, and within 25% four times in five, though small ones can be far off."}, "notes": ["The gradients are for atoms at rest. Vzz is the tensor's principal value of largest size. A coupling is the size of eQVzz/h, for the isotope's tabulated quadrupole moment Q (Stone, IAEA, INDC(NDS)-0833, 2021). A site's number counts its element's sites in the structure's order.", "Spin–orbit coupling is left out, which can move the gradients at and beside Sn. In our tests it moved some heavy elements' by next to nothing, and Bi's in Bi₂Se₃ by over half.", "The gradient at Ni1, Ni2, Ni3 and Ni4 is less sure than the known error says. In our repeats of gradients over 0.3 × 10²¹ V/m² that passed our other checks, our DFT code's and VASP's sizes differed by over a quarter at 17 of 48 sites of Ni and 12 of 44 of Ir, against 4% of all others."], "caution": "Some of these results are doubtful; see the notes after them.", "structure": {"cell": {"a": 3.614, "c": 10.812}, "sites": [["Ti", "2g", 0, 0, 0.3368], ["Ni", "1c", 0.5, 0.5, 0], ["Ni", "2e", 0, 0.5, 0.5], ["Ni", "2h", 0.5, 0.5, 0.3366], ["Ni", "4i", 0, 0.5, 0.1759], ["Sn", "1a", 0, 0, 0]], "relaxed_in": "r²SCAN", "starting_structure": "a calculated one from the Alexandria database"}, "values": {"sites": {"Ti": {"Vzz_1e21_V_per_m2": 0.25, "asymmetry": 0.0, "Vzz_axis": "along c", "isotope": "49Ti", "quadrupole_coupling_size_MHz": 1.49, "highest_NQR_line_MHz": 0.32}, "Ni1": {"Vzz_1e21_V_per_m2": -3.51, "asymmetry": 0.0, "isotope": "61Ni", "quadrupole_coupling_size_MHz": 13.7, "highest_NQR_line_MHz": 6.86}, "Ni2": {"Vzz_1e21_V_per_m2": -3.58, "asymmetry": 0.08, "isotope": "61Ni", "quadrupole_coupling_size_MHz": 14.0, "highest_NQR_line_MHz": 7.01}, "Ni3": {"Vzz_1e21_V_per_m2": -4.05, "asymmetry": 0.0, "isotope": "61Ni", "quadrupole_coupling_size_MHz": 15.9, "highest_NQR_line_MHz": 7.93}, "Ni4": {"Vzz_1e21_V_per_m2": -4.21, "asymmetry": 0.21, "isotope": "61Ni", "quadrupole_coupling_size_MHz": 16.5, "highest_NQR_line_MHz": 8.3}, "Sn": {"Vzz_1e21_V_per_m2": 1.85, "asymmetry": 0.0}}}, "ground_state": {"method": "r²SCAN", "program": "our DFT code", "energy_above_hull_meV_per_atom": 4, "magnetic_order": "none"}, "notes_on_the_results": {"notes": ["At Ni1, Ni2, Ni3, Ni4 and Sn, a coarser mesh of k-points may change the gradient by up to a quarter, or by 0.04 × 10²¹ V/m² where it is small."]}, "run_times": {"this_property": ["Our DFT code, r²SCAN single point with electric field gradients (12 atoms, 1,296 k-points): 25 s on 16 vCPUs (AMD EPYC).", "Our DFT code, r²SCAN single point with electric field gradients (12 atoms, 588 k-points): 41 s on 4 vCPUs (AMD EPYC).", "Together these used 9.4 vCPU-minutes."]}}